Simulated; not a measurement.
{"formula": "Sc6RuGa5", "space_group": "Cmmm", "property": "orbital make-up of the electronic states", "method": {"name": "r²SCAN, with Löwdin's projections of the states", "program": "our DFT code", "known_error": "In our tests on 61 crystals, our DFT code and VASP agreed within 0.05 eV on a centre and 1 point on a share nine times in ten, but another choice of orbitals often changes a share by 10 to 60% of itself, and typically moves a centre by 0.1 eV, or by 0.3 for an early metal's d and 0.7 for a metal's p."}, "notes": ["Our DFT code projects the states on free atoms' orbitals, made orthogonal by Löwdin's method, and our own script averages over energy, so counts and shares are approximate.", "A shell's centre is the mean energy of the middle 80% of its filled states, over all its element's atoms, and its marks are the means around their 10% and 90% points. Its count includes its share of the bonds, so a formally empty shell has one too.", "Energies are from the Fermi level, and states are counted down to −12 eV, or −17 for Sc 3d, Ga 4s and Ga 4p. A shell may have gaps between its marks, so its centre is a mean and needn't be a level. Weight in a distant band can pull a mark far out, and the centre too.", "Densities of states are of both spins, and are converged to about 5%, except beside narrow peaks and in dips. Those at the Fermi level are averaged over about 0.1 eV, so beside a steep edge they take in its tail.", "The rest of the states lies in shells that aren't named, such as most elements' outer s, or in no orbital, as between the atoms. Most metals' empty p shells aren't projected on, so their neighbours' counts and shares take in part of that weight.", "The d shell of Sc is wide enough to take in part of the neighbours' states, so its weight in the filled states and at the Fermi level can be too high."], "structure": {"cell": {"a": 4.668, "b": 14.009, "c": 6.65}, "sites": [["Sc", "4k", 0, 0, 0.2511], ["Sc", "8n", 0, 0.3354, 0.2445], ["Ru", "2b", 0.5, 0, 0], ["Ga", "2c", 0.5, 0, 0.5], ["Ga", "4i", 0, 0.1605, 0], ["Ga", "4j", 0, 0.1701, 0.5]], "relaxed_in": "r²SCAN", "starting_structure": "a calculated one from the Alexandria database"}, "values": {"filled_shells": {"Sc 3d": {"electrons_per_atom": 1.9, "centre_eV": -2.13, "lower_mark_eV": -5.6, "upper_mark_eV": -0.4}, "Ru 4d": {"electrons_per_atom": 7.4, "centre_eV": -2.43, "lower_mark_eV": -3.4, "upper_mark_eV": -1.6}, "Ga 4s": {"electrons_per_atom": 1.2, "centre_eV": -6.87, "lower_mark_eV": -8.5, "upper_mark_eV": -3.8}, "Ga 4p": {"electrons_per_atom": 2.4, "centre_eV": -2.68, "lower_mark_eV": -5.9, "upper_mark_eV": -1.0}}, "states_at_the_fermi_level_per_eV_per_atom": 0.35, "mean_states_per_eV_per_atom_in_ranges_from_the_fermi_level": {"−1.5 to 0 eV": 0.43, "−0.3 to 0 eV": 0.32, "0 to 0.3 eV": 0.31, "0 to 1.5 eV": 1.05}, "shares_at_the_fermi_level_percent": {"Sc 3d": 69, "Ga 4p": 16, "Ru 4d": 7, "Ga 4s": 3, "the rest": 6}, "states_at_the_fermi_level_per_eV_per_atom_of_its_element": {"Sc 3d": 0.48, "Ru 4d": 0.31, "Ga 4s": 0.022, "Ga 4p": 0.13}}, "ground_state": {"method": "r²SCAN", "program": "our DFT code", "energy_above_hull_meV_per_atom": 14, "magnetic_order": "none"}, "notes_on_the_results": {"notes": ["Within 1.5 eV of the Fermi level the density of states, per eV and atom and averaged over about 0.1 eV, is highest (1.69) at +0.85 eV. Within 1.5 eV of the Fermi level it is lowest (0.27) at −0.30 eV."]}, "run_times": {"this_property": ["Our DFT code, r²SCAN single point with density of states (12 atoms, 384 k-points, 2,250-point k-mesh for the density of states): 47 s on 16 vCPUs (AMD EPYC)."]}}